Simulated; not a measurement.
{"formula": "Lu2CBr2", "space_group": "R-3m", "property": "orbital make-up of the electronic states", "method": {"name": "r²SCAN+rVV10, with Löwdin's projections of the states", "program": "our DFT code", "known_error": "In our tests on 61 crystals, our DFT code and VASP agreed within 0.05 eV on a centre and 1 point on a share nine times in ten, but another choice of orbitals often changes a share by 10 to 60% of itself, and typically moves a centre by 0.1 eV, or by 0.3 for an early metal's d and 0.7 for a metal's p."}, "notes": ["Our DFT code projects the states on free atoms' orbitals, made orthogonal by Löwdin's method, and our own script averages over energy, so counts and shares are approximate.", "A shell's centre is the mean energy of the middle 80% of its filled states, over all its element's atoms, and its marks are the means around their 10% and 90% points. Its count includes its share of the bonds, so a formally empty shell has one too.", "Energies are from the valence-band top, and states are counted down to −12 eV, or −17 for Lu 5d, C 2p and Br 4p. A shell may have gaps between its marks, so its centre is a mean and needn't be a level. Weight in a distant band can pull a mark far out, and the centre too.", "The shares of the highest filled and the lowest empty state are means over any states that are degenerate with them. Those within 0.3 eV can differ, since a flatter band nearby can outweigh that state.", "The rest of the states lies in shells that aren't named, such as most elements' outer s, or in no orbital, as between the atoms. Most metals' empty p shells aren't projected on, so their neighbours' counts and shares take in part of that weight.", "The d shell of Lu is wide enough to take in part of the neighbours' states, so its weight in the filled states can be too high.", "r²SCAN puts Lu's filled 4f levels too high, so their centre is too shallow, and their share of the highest filled states can be too high.", "These states are calculated without spin–orbit coupling, which would split Br 4p and Lu 4f.", "The remaining notes are on the crystal's structure and ground state.", "The gap in r²SCAN+rVV10 is typically 20 to 30% too narrow, by our tests."], "values": {"filled_shells": {"Lu 5d": {"electrons_per_atom": 1.9, "centre_eV": null, "lower_mark_eV": null, "upper_mark_eV": -0.4}, "Lu 4f": {"electrons_per_atom": 14.0, "centre_eV": -3.57, "lower_mark_eV": -3.7, "upper_mark_eV": -3.4}, "C 2p": {"electrons_per_atom": 3.5, "centre_eV": -0.91, "lower_mark_eV": -2.7, "upper_mark_eV": -0.3}, "Br 4p": {"electrons_per_atom": 5.3, "centre_eV": -3.39, "lower_mark_eV": -4.7, "upper_mark_eV": -1.9}}, "shares_within_0.3_eV_of_the_valence_band_top_percent": {"C 2p": 54, "Lu 5d": 29, "Br 4p": 12, "Lu 4f": 3, "the rest": 2}, "shares_within_0.3_eV_of_the_conduction_band_bottom_percent": {"Lu 5d": 91, "Br 4p": 5, "C 2p": 2, "the rest": 2}, "shares_of_the_highest_filled_state_percent": {"C 2p": 48, "Br 4p": 25, "Lu 5d": 23, "Lu 4f": 3, "the rest": 1}, "shares_of_the_lowest_empty_state_percent": {"Lu 5d": 95, "Br 4p": 3, "the rest": 2}}, "structure": {"cell": {"a": 3.638, "c": 28.703}, "sites": [["Lu", "6c", 0, 0, 0.3778], ["C", "3a", 0, 0, 0], ["Br", "6c", 0, 0, 0.2229]], "relaxed_in": "r²SCAN+rVV10", "starting_structure": "a calculated one, made by putting other elements into a structure from the Materials Project or the Crystallography Open Database and relaxing it with the learned potential PET-OMat"}, "ground_state": {"method": "r²SCAN+rVV10", "program": "our DFT code", "energy_above_hull_meV_per_atom": 0, "magnetic_order": "none"}, "notes_on_the_results": {"notes": ["Part of Lu 5d lies far down, among the s bands, which pull its lower mark down to −11.0 eV, and can pull its centre too, which comes out at −3.06 eV, so neither is given as a value."]}, "run_times": {"this_property": ["Our DFT code, r²SCAN+rVV10 single point with density of states (5 atoms, 8×8×8 k-mesh, 18×18×18 k-mesh for the density of states): 13 s on 16 vCPUs (Intel Xeon)."]}}